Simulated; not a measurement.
{"formula": "SnF4", "space_group": "I4/mmm", "property": "point defect", "of": {"defect": "Hf on Sn's site"}, "method": {"name": "r²SCAN+rVV10 supercell at one k-point, searched from several starting structures in PBEsol, corrected for its size, and set against HSE06's band edges", "program": "VASP 6.6.1, with our DFT code for the band edges and the permittivity, and pydefect 0.10.1 for the correction", "known_error": "This sort of defect wasn't checked systematically, but donors' levels deeper than 0.1 eV were 0.4 eV from measured ones on average, and anion vacancies' 0.6 eV; formation energies were 0.5 eV off for Schottky and Frenkel pairs, nearly all in halides, and a like calculation of neutral oxygen vacancies was 0.8 eV off."}, "notes": ["Charges from +2 to −2 were calculated, in a supercell of 80 atoms whose images lie 11.2 Å apart. There, at one mean-value k-point, away from Γ, VASP relaxed 13 defect structures with PBEsol, and then, with r²SCAN+rVV10, the best at each charge that the defect held. A relaxation stops, often at its first step in the second functional, once it is predicted to gain under 4 meV more in the first or 8 meV in the second, and that gain is counted. One that runs out of steps may have up to 50 meV left. The size correction (after Kumagai and Oba) uses a static permittivity of 4.0 to 10.5 by axis.", "An electron that might trap itself beside it wasn't sought. Only the nearest neighbours are listed, so longer bonds may be left out.", "The remaining notes are on the crystal's structure and ground state.", "The gap of a halide in r²SCAN+rVV10 is typically 25 to 35% too narrow, by our tests."], "caution": "Some of these results are doubtful; see the notes after them.", "values": {"stable_charges": null, "transition_levels": null}, "structure": {"cell": {"a": 4.062, "c": 7.67}, "sites": [["Sn", "2a", 0, 0, 0], ["F", "4c", 0, 0.5, 0], ["F", "4e", 0, 0, 0.2462]], "relaxed_in": "r²SCAN+rVV10", "starting_structure": "a measured one from the Crystallography Open Database"}, "ground_state": {"method": "r²SCAN+rVV10", "program": "our DFT code", "energy_above_hull_meV_per_atom": 0, "magnetic_order": "none"}, "notes_on_the_results": {"notes": ["The band edges are HSE06's, by our DFT code, 5.7 eV apart. Aligned by the mean electrostatic potential, HSE06's valence-band top lies 1.13 eV below r²SCAN+rVV10's, and its conduction-band bottom 0.36 eV above r²SCAN+rVV10's, whose gap is 4.18 eV with the supercell's settings. These values leave out spin–orbit coupling, which hardly changes the ground state's gap. Unless it is said below, a deep level stays put while those edges move, so its depth changes by that edge's shift.", "The defect's levels aren't settled, since at a charge of +2 a run didn't finish or didn't settle.", "The study goes on without counting those runs of the defect, so none of the numbers below is settled. That leaves no calculated state at a charge of +2, though one there may be stable. It may lie far lower, so any formation energy below may be far too high, and any charge beyond those that were calculated is a guess. As the Fermi level rises through the gap, the defect's charge goes from +1 to 0. (+1/0) lies 2.03 eV above the valence-band top and 3.64 eV below the conduction-band bottom: its hole traps itself on a single F (one with 1 Hf neighbour). That comes from the closed shell's own orbital, counted from the band edge, which avoids the self-interaction that spreads such a carrier. This level moves with that edge, so HSE06's shift is no part of its depth. This study doesn't try the perfect crystal, which may trap a hole as deeply by itself.", "At a charge of 0, it has 6 F at 1.91 to 2.03 Å, where Sn had 6 F at 1.89 to 2.03 Å. At a charge of +1 the defect has the trapped hole. 92% of its orbital is on one F. The F's bond to Hf, of 1.91 Å, lengthens by 0.46 Å.", "Formation energy, not settled: 0.26 eV with the Fermi level in mid-gap (−1.77 eV at the valence-band top and 0.26 eV at the conduction-band bottom), under the conditions of growth that favour the defect most, with chemical potentials, counted from the elements at 0 K, of −9.44 eV for Hf and −2.21 eV for Sn, in equilibrium with solid HfF₄ (structure by analogy). Where the energy is below zero, the defect would form until it had moved the Fermi level.", "At a charge of +1 the defect can capture an electron from the conduction-band bottom, which frees 3.64 eV. Its luminescence isn't settled, since its levels aren't, so these numbers are only for information. The atoms then move, by 7.8 amu^½ Å in mass-weighted distance, and give 2.39 eV to phonons, so the emission peaks at 1.25 eV. Of that relaxation, 0.56 eV is the correction for the cell's size, mostly for the ions' polarisation beyond it. The motion and its forces are only those within the cell. By the forces that set off that motion, the phonons' mean energy is 34 meV, and so the Huang–Rhys factor is 70. That makes the band 0.67 eV wide at half its height in the cold, and 0.89 eV at 300 K. The two states' parabolas cross 0.16 eV up, which is the classical barrier to capture without light. Any error in HSE06's gap passes into these energies.", "At a charge of +2 at least one starting structure didn't settle, or rearranged the whole cell, and is left out. Where Hf has a partly filled d or f shell, its levels are less sure, since r²SCAN misplaces such a shell.", "The remaining notes are on the crystal's structure and ground state.", "Learned potentials relaxed some other structures of this formula and put them higher, and DFT didn't calculate them, so one may still be lower."]}, "run_times": {"this_property": ["Our DFT code, r²SCAN single point, 2 runs (5 atoms): 4 s (128 k-points) and 6 s (600 k-points) on 4 vCPUs (AMD EPYC).", "Our DFT code, r²SCAN single point with band energies, 3 runs (5 atoms): from 4 s (7×7×7 k-mesh, bands at 4 k-points) to 7 s (128 k-points, bands at 90 k-points) on 4 vCPUs (AMD EPYC), summing to 16 s.", "Our DFT code, HSE06 single point with band energies (5 atoms, 75 k-points, bands at 1 k-point): 8 s on 16 vCPUs (AMD EPYC).", "Our DFT code, r²SCAN DFPT Γ-point phonons, permittivity and Born charges with their ground state (5 atoms, 128 k-points, further k-points of its own for the field's response): 15 s on 4 vCPUs (AMD EPYC).", "pydefect, finite-size charge corrections, 15 runs: 2 to 4 s each on 4 vCPUs (AMD EPYC), summing to 47 s.", "Its runs, timed or not, include those on the perfect crystal, and any on an element, but not those behind its hull of competing phases."]}}